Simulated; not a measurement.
{"formula": "PuSbO4(OH)2", "space_group": "P-1", "property": "magnetic ground state among collinear orders", "method": {"name": "r²SCAN", "program": "dft", "known_error": "On compounds of Ce, Yb and the actinides in our tests, it told rightly whether a magnet has a net moment or is an antiferromagnet in 29 of 41, and gave moments to 30 of 43 that have no magnetic order."}, "notes": ["The moments are spins alone, and a site's is that within a sphere whose radius is about 0.4 of its atom's shortest bond.", "A label such as O1 counts that element's sites, in the structure's order.", "The values with spin–orbit coupling rest on a further run, with no atom moved and the spins started along c. All the others leave it out. A small change in an actinide's spin doesn't show that the coupling matters little.", "A partly filled 5f shell has several states in r²SCAN, and a calculation can end in one that is up to 0.1 eV per atom above the lowest, with another gap and another ranking of the magnetic orders.", "The moments on plutonium are the spins alone, without the orbital moment, which opposes the spin and is usually as large or larger. The real moments on plutonium, and their order, may be quite different, or they may vanish.", "r²SCAN puts the filled 5f levels of plutonium too high and the empty ones too low, so the real gap may be much wider than r²SCAN's, as it was by 1.5 to 2 eV in our tests of three dioxides."], "caution": "Some of these results are doubtful; see the notes after them.", "structure": {"cell": {"a": 4.934, "b": 5.047, "c": 5.655, "alpha": 63.77, "beta": 89.66, "gamma": 64.3}, "sites": [["Pu", "1a", 0, 0, 0], ["Sb", "1f", 0.5, 0, 0.5], ["O", "2i", 0.125, 0.1351, 0.2608], ["O", "2i", 0.2585, 0.1525, 0.738], ["O", "2i", 0.4401, 0.4699, 0.2656], ["H", "2i", 0.3725, 0.5136, 0.7132]], "relaxed_in": "r²SCAN", "starting_structure": "a calculated one from the Alexandria database"}, "values": {"magnetic_order": "ferromagnetic", "kind_of_order_is_decided_in_this_method": true, "net_moment_μB_per_formula_unit": 3.0, "magnetisation_T": 0.32, "site_moments_μB": {"Pu": 2.76, "O1": -0.06, "O2": -0.07}, "with_spin_orbit": {"sizes_of_spin_moments_μB": {"Pu": 2.58}, "net_spin_moment_μB_per_formula_unit": 2.86}, "without_it_on_the_same_k_points": {"sizes_of_spin_moments_μB": {"Pu": 2.76}, "net_spin_moment_μB_per_formula_unit": 3.0}, "list_of_orders": [{"order": "parallel spins", "energy_meV_per_magnetic_atom": 0}, {"order": "spins opposed in none of the Pu–Pu pairs at 4.93 Å, all at 5.05 Å and none at 5.65 Å", "energy_meV_per_magnetic_atom": 1.4}, {"order": "spins opposed in none of the Pu–Pu pairs at 4.93 Å, all at 5.05 Å and all at 5.65 Å", "energy_meV_per_magnetic_atom": 2.4}, {"order": "spins opposed in none of the Pu–Pu pairs at 4.93 Å, none at 5.05 Å and all at 5.65 Å", "energy_meV_per_magnetic_atom": 2.7}, {"order": "spins opposed in all of the Pu–Pu pairs at 4.93 Å, none at 5.05 Å and none at 5.65 Å", "energy_meV_per_magnetic_atom": 3.1}]}, "ground_state": {"method": "r²SCAN", "program": "dft", "energy_above_hull_meV_per_atom": 50}, "notes_on_the_results": {"notes": ["By their coarse meshes of k-points, the list's energies can be several meV off.", "This is the lowest state found from ten collinear starts. The list's distances and energies, per Pu, are from rougher runs with fewer k-points, on the structure relaxed from parallel spins. With the full k-points, and relaxed only where that promised a gain, the best other state lies 1.5 meV per Pu higher. The list leaves out further states, from +3.0 up."]}}